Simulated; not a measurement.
{"material": "amorphous Zn₆₉In₃₁ oxide", "nominal_atomic_percent": {"In": 14.39, "O": 53.6, "Zn": 32.02}, "how_its_cells_were_made": "The learned potential PET-MAD-S 1.6 cooled 6 melts of about 98 atoms (starting temperature 2800 to 2900 K) at 61 to 65 K/ps, with its pressure corrected to DFT's, to 45% of their starting temperature, and then to 300 K in a few ps. VASP, in r²SCAN+rVV10 without spin, then relaxed each glass's atoms and volume at 0 K. Springs kept the hot anions from pairing. So fast a quench leaves more disorder than a real glass has, and the composition may really crystallise or unmix.", "cell": "Number 5 of 6. One cell's values scatter about the glass's.", "atoms_in_the_cell": {"In": 14, "O": 52, "Zn": 31}, "structure": {"method": "A learned potential's quench, last relaxed in r²SCAN+rVV10 by our DFT code.", "cubic_cell_side_angstrom": 10.64, "positions_angstrom": {"In": [[8.86, 7.39, 7.32], [3.63, 7.46, 9.86], [5.5, 8.57, 6.8], [7.61, 3.13, 4.48], [1.8, 8.42, 2.66], [0.92, 10.46, 0.2], [5.52, 2.44, 1.6], [9.64, 2.74, 1.72], [4.44, 5.99, 2.17], [1.73, 4.55, 0.42], [10.52, 5.44, 3.61], [4.72, 0.83, 4.72], [2.69, 6.17, 5.44], [8.21, 2.04, 9.51]], "O": [[2.15, 6.67, 7.46], [5.7, 2.5, 3.67], [3.84, 8.02, 2.63], [0.92, 9.9, 3.97], [6.87, 8.07, 5.21], [9.29, 10.15, 6.34], [1.26, 9.78, 6.94], [6.9, 0.47, 8.88], [5.81, 4.49, 1.26], [2.96, 6.19, 0.74], [0.18, 1.08, 1.89], [9.8, 0.46, 9.6], [5.49, 10.26, 3.17], [3.29, 3.11, 1.12], [7.31, 4.11, 9.2], [3.84, 1.3, 6.56], [1.85, 4.04, 9.02], [6.99, 7.8, 8.09], [9.04, 6.7, 2.87], [7.62, 1.82, 1.15], [9.62, 8.47, 8.92], [2.78, 1.98, 4.14], [1.85, 8.62, 9.76], [4.88, 0.77, 0.5], [9.25, 1.9, 4.44], [0.21, 5.83, 10.36], [4.22, 9.11, 8.36], [9.6, 5.53, 7.97], [7.79, 6.36, 0.11], [6.08, 10.56, 6.09], [3.32, 4.29, 6.29], [6.17, 3.0, 6.18], [7.85, 9.34, 0.83], [8.4, 9.89, 3.41], [4.74, 5.79, 9.06], [8.07, 4.93, 5.58], [6.3, 6.83, 2.67], [4.69, 2.77, 8.95], [0.83, 2.01, 6.98], [0.17, 8.71, 1.31], [8.87, 2.71, 7.48], [1.45, 6.8, 3.87], [1.92, 1.07, 9.43], [3.75, 4.89, 3.78], [8.59, 4.1, 2.85], [9.85, 3.2, 10.29], [2.49, 10.25, 1.65], [9.79, 7.36, 5.54], [4.1, 7.74, 5.51], [5.16, 8.54, 0.17], [0.65, 4.45, 5.29], [0.79, 4.04, 2.25]], "Zn": [[9.96, 0.33, 3.54], [4.36, 9.75, 1.62], [9.7, 1.42, 6.29], [3.47, 1.84, 10.22], [7.35, 4.06, 7.29], [5.59, 1.5, 7.5], [6.57, 6.39, 9.28], [1.85, 0.79, 3.02], [5.52, 4.16, 10.01], [0.56, 2.5, 8.9], [8.05, 6.73, 4.56], [9.84, 4.26, 6.5], [7.22, 0.09, 2.08], [2.37, 8.54, 7.77], [7.6, 5.45, 1.88], [10.34, 10.1, 8.02], [3.61, 4.25, 8.16], [9.12, 8.51, 2.2], [4.75, 3.79, 5.09], [0.16, 8.99, 5.47], [8.23, 9.68, 9.63], [7.71, 9.88, 5.23], [0.87, 5.69, 8.41], [6.73, 7.82, 1.04], [0.17, 7.7, 10.29], [5.38, 10.16, 9.65], [2.61, 3.51, 2.94], [1.94, 2.96, 5.74], [5.32, 8.21, 3.93], [2.3, 0.71, 7.45], [9.08, 5.06, 9.88]]}}, "density": {"method": "The volume that VASP's r²SCAN+rVV10 gave after the learned potential's quench.", "known_error": "It was 4% from the measured density (root mean square) in 45 oxide glasses and dense films.", "g_per_cm3": 6.16}, "thermal_conductivity": {"method": "Calculated by the harmonic theory of Allen and Feldman, in r²SCAN+rVV10 without spin, by our plane-wave PAW DFT code. That relaxed the cell's atoms again at its volume, to 0.003 eV/Å, and found its force constants by perturbation theory, at 500 eV and Γ. They were interpolated to 4×4×4 wavevectors, with the long-ranged forces of the Born charges. A mode's diffusivity sums its couplings to the others by the heat flux, and we gave that sum's delta function a Gaussian's standard deviation of 0.93 meV, which is four spacings of the lower half of the modes. The modes have Bose–Einstein statistics, and the structure is frozen at every temperature. Anharmonicity, the long free paths of sound waves, any electrons' heat and a film's interfaces are left out.", "known_error": "It usually reads low, and it failed its check on films. For about 55 bulk oxide glasses at room temperature, it gave a median 0.8 of the measured value, and 0.65 to 1.1 for eight in ten. About a quarter of those were measured as diffusivities, which we multiplied by our own heat capacities. For 19 oxide and nitride films the median was 0.8 too, but that range was 0.5 to 1.6, and it predicted the changes between one laboratory's films no better than assuming none. In–Zn and In–Ga–Zn oxides read 0.45 to 0.75, and no oxide of Hf or Zr could be checked. Other temperatures are nearly unchecked, and the cold values can be much lower still, as Si₃N₄'s was at 100 K.", "at_300_k_w_per_m_k": 0.809, "along_x_y_and_z_at_300_k_w_per_m_k": [0.81, 0.784, 0.834], "by_temperature_w_per_m_k": {"100 K": 0.486, "150 K": 0.62, "200 K": 0.709, "250 K": 0.769, "300 K": 0.809, "400 K": 0.857, "500 K": 0.883, "600 K": 0.897}}, "dielectric_response": {"method": "Perturbation theory in r²SCAN+rVV10 by our DFT code, on a shifted 2×2×2 mesh, with the ions' part from the harmonic modes at Γ. One soft mode can dominate that part in a cell.", "known_error": "These weren't themselves checked against measurements. In 356 oxide cells both constants were a median 2% above those of a method in VASP, whose static constant erred by about 25% against measured oxides. That one was 1.6 to 1.8 times too high for five of nine films with much La or Zr, and only 0.4 to 0.6 of the four highest measured constants, those of Nb₂O₅, SrTa₂O₆, LaLuO₃ and a bismuth borate.", "electronic_dielectric_constant": 4.62, "static_dielectric_constant": 15.0, "mean_born_charges_e": {"In": 3.21, "O": -2.13, "Zn": 2.12}}, "run_times": ["r²SCAN+rVV10 relaxation, perturbation theory with a field and Allen–Feldman sums in our DFT code (97 atoms): 606 s on 16 vCPUs (AMD EPYC)."]}